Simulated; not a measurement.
{"series": "surface segregation, as the face changes (dopant: As; crystal: Ge; cover: none)", "what_changes": "the face", "about": "These values are gathered from the members' own records, and the series may have further members that aren't given here. A pair of members is compared in the methods that have both. The methods disagree on it if two put it in opposite orders, each by more than any stated margin, and it's otherwise too close to tell if one is within that margin. Signs are counted likewise. A percentage is null where the mean size is within the margin. Agreement between methods doesn't show that they're right.", "quantities": [{"quantity": "the segregation energy from a deep layer to the lowest site in the outermost layer of the atoms that it replaces, with any cover left in place, in eV", "methods_and_checks": ["Plane-wave PAW DFT on slabs in the DFT code, with no zero-point terms. The structures were relaxed with r²SCAN+rVV10, and any other method is a single point on those. This sort of step missed our check against measurements. Against 6 measured segregation enthalpies on Si(001) and Ge(001), r²SCAN+rVV10 was off by 0.29 eV on average (53% of their mean size), and too low in 4. On the same structures the error was 0.30 eV (53%) in HSE06-D3(BJ), 0.26 eV (47%) in rev-vdW-DF2, 0.28 eV (51%) in RPBE. Of 9 differences over 0.3 eV between those cases, r²SCAN+rVV10 had the right sign in 8, and was off by 0.39 eV (72%) on average. The references are all one laboratory's, from growth that may not have reached equilibrium, and no compound was checked. RPBE has no dispersion term, so can put a state that dispersion binds, as it does a large adsorbed molecule, far too high. The methods' agreement is therefore also counted without it. "], "members": [{"member": "(001)-2×1, in a cell of four dimers", "r²SCAN+rVV10": -0.99, "HSE06-D3(BJ)": -0.95, "rev-vdW-DF2": -0.76, "RPBE": -0.76}, {"member": "(111)-2×2 with adatoms", "note": "Its own record lists a doubt.", "r²SCAN+rVV10": -0.45, "HSE06-D3(BJ)": -0.38, "rev-vdW-DF2": -0.34, "RPBE": -0.34}], "agreement": {"margin": 0.03, "all methods but RPBE": {"on_each_member's_sign": {"agree": 2, "disagree": 0}, "on_each_pair's_order": {"agree": 1, "disagree": 0}}, "all methods": {"on_each_member's_sign": {"agree": 2, "disagree": 0}, "on_each_pair's_order": {"agree": 1, "disagree": 0}}, "HSE06-D3(BJ) against r²SCAN+rVV10": {"on_each_member's_sign": {"agree": 2, "disagree": 0}, "on_each_pair's_order": {"agree": 1, "disagree": 0}, "mean_difference": 0.055, "mean_absolute_difference_as_percent_of_the_mean_size": 7.6, "mean_absolute_difference_in_changes_between_members_as_percent_of_their_mean_size": 5.6}, "rev-vdW-DF2 against r²SCAN+rVV10": {"on_each_member's_sign": {"agree": 2, "disagree": 0}, "on_each_pair's_order": {"agree": 1, "disagree": 0}, "mean_difference": 0.17, "mean_absolute_difference_as_percent_of_the_mean_size": 23.6, "mean_absolute_difference_in_changes_between_members_as_percent_of_their_mean_size": 22.2}, "RPBE against r²SCAN+rVV10": {"on_each_member's_sign": {"agree": 2, "disagree": 0}, "on_each_pair's_order": {"agree": 1, "disagree": 0}, "mean_difference": 0.17, "mean_absolute_difference_as_percent_of_the_mean_size": 23.6, "mean_absolute_difference_in_changes_between_members_as_percent_of_their_mean_size": 22.2}}}, {"quantity": "the segregation energy from a deep layer to the lowest site in the second outermost layer of the atoms that it replaces, with any cover left in place, in eV", "methods_and_checks": ["Plane-wave PAW DFT on slabs in the DFT code, with no zero-point terms. The structures were relaxed with r²SCAN+rVV10, and any other method is a single point on those. This sort of step missed our check against measurements. Against 6 measured segregation enthalpies on Si(001) and Ge(001), r²SCAN+rVV10 was off by 0.29 eV on average (53% of their mean size), and too low in 4. On the same structures the error was 0.30 eV (53%) in HSE06-D3(BJ), 0.26 eV (47%) in rev-vdW-DF2, 0.28 eV (51%) in RPBE. Of 9 differences over 0.3 eV between those cases, r²SCAN+rVV10 had the right sign in 8, and was off by 0.39 eV (72%) on average. The references are all one laboratory's, from growth that may not have reached equilibrium, and no compound was checked. RPBE has no dispersion term, so can put a state that dispersion binds, as it does a large adsorbed molecule, far too high. The methods' agreement is therefore also counted without it. "], "members": [{"member": "(001)-2×1, in a cell of four dimers", "r²SCAN+rVV10": -0.55, "HSE06-D3(BJ)": -0.57, "rev-vdW-DF2": -0.46, "RPBE": -0.45}, {"member": "(111)-2×2 with adatoms", "note": "Its own record lists a doubt.", "r²SCAN+rVV10": -1.05, "HSE06-D3(BJ)": -0.98, "rev-vdW-DF2": -0.83, "RPBE": -0.87}], "agreement": {"margin": 0.03, "all methods but RPBE": {"on_each_member's_sign": {"agree": 2, "disagree": 0}, "on_each_pair's_order": {"agree": 1, "disagree": 0}}, "all methods": {"on_each_member's_sign": {"agree": 2, "disagree": 0}, "on_each_pair's_order": {"agree": 1, "disagree": 0}}, "HSE06-D3(BJ) against r²SCAN+rVV10": {"on_each_member's_sign": {"agree": 2, "disagree": 0}, "on_each_pair's_order": {"agree": 1, "disagree": 0}, "mean_difference": 0.025, "mean_absolute_difference_as_percent_of_the_mean_size": 5.6, "mean_absolute_difference_in_changes_between_members_as_percent_of_their_mean_size": 18.0}, "rev-vdW-DF2 against r²SCAN+rVV10": {"on_each_member's_sign": {"agree": 2, "disagree": 0}, "on_each_pair's_order": {"agree": 1, "disagree": 0}, "mean_difference": 0.155, "mean_absolute_difference_as_percent_of_the_mean_size": 19.4, "mean_absolute_difference_in_changes_between_members_as_percent_of_their_mean_size": 26.0}, "RPBE against r²SCAN+rVV10": {"on_each_member's_sign": {"agree": 2, "disagree": 0}, "on_each_pair's_order": {"agree": 1, "disagree": 0}, "mean_difference": 0.14, "mean_absolute_difference_as_percent_of_the_mean_size": 17.5, "mean_absolute_difference_in_changes_between_members_as_percent_of_their_mean_size": 16.0}}}]}